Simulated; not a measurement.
{"formula": "GeTe", "space_group": "R3m", "property": "orbital make-up of the electronic states", "method": {"name": "r²SCAN+rVV10, with Löwdin's projections of the states", "program": "our DFT code", "known_error": "In our tests on 61 crystals, our DFT code and VASP agreed within 0.05 eV on a centre and 1 point on a share nine times in ten, but another choice of orbitals often changes a share by 10 to 60% of itself, and typically moves a centre by 0.1 eV, or by 0.3 for an early metal's d and 0.7 for a metal's p."}, "notes": ["Our DFT code projects the states on free atoms' orbitals, made orthogonal by Löwdin's method, and our own script averages over energy, so counts and shares are approximate.", "A shell's centre is the mean energy of the middle 80% of its filled states, over all its element's atoms, and its marks are the means around their 10% and 90% points. Its count includes its share of the bonds, so a formally empty shell has one too.", "Energies are from the valence-band top, and states are counted down to −17 eV. A shell may have gaps between its marks, so its centre is a mean and needn't be a level. Weight in a distant band can pull a mark far out, and the centre too.", "The shares of the highest filled and the lowest empty state are means over any states that are degenerate with them. Those within 0.3 eV can differ, since a flatter band nearby can outweigh that state.", "The rest of the states lies in shells that aren't named, such as most elements' outer s, or in no orbital, as between the atoms.", "These states are calculated without spin–orbit coupling, which would split Te 5p.", "The remaining notes are on the crystal's structure and ground state.", "A real form can lie above another if it is made at high pressure or temperature. DFT can also misrank two forms, as r²SCAN puts rutile above anatase, and hcp Co above bcc.", "Without spin–orbit coupling, a narrow gap in r²SCAN+rVV10 of a compound of Sb, Te, Hg or Tl can be too wide as well as too narrow."], "caution": "The crystal's structure or ground state is in some doubt; see the notes after the results.", "structure": {"cell": {"a": 4.172, "c": 10.811}, "sites": [["Ge", "3a", 0, 0, 0], ["Te", "3a", 0, 0, 0.4677]], "relaxed_in": "r²SCAN+rVV10", "starting_structure": "a calculated one from the Materials Project"}, "values": {"filled_shells": {"Ge 4s": {"electrons_per_atom": 1.9, "centre_eV": -7.58, "lower_mark_eV": -11.4, "upper_mark_eV": -1.5}, "Ge 4p": {"electrons_per_atom": 2.2, "centre_eV": null, "lower_mark_eV": null, "upper_mark_eV": -1.3}, "Te 5s": {"electrons_per_atom": 1.8, "centre_eV": -11.61, "lower_mark_eV": -13.0, "upper_mark_eV": -6.7}, "Te 5p": {"electrons_per_atom": 4.1, "centre_eV": -3.28, "lower_mark_eV": -7.4, "upper_mark_eV": -1.1}}, "shares_within_0.3_eV_of_the_valence_band_top_percent": {"Te 5p": 60, "Ge 4s": 24, "Ge 4p": 11, "Te 5s": 3, "the rest": 2}, "shares_within_0.3_eV_of_the_conduction_band_bottom_percent": {"Ge 4p": 69, "Te 5p": 14, "Te 5s": 8, "Ge 4s": 4, "the rest": 5}, "shares_of_the_highest_filled_state_percent": {"Te 5p": 69, "Ge 4s": 27, "Ge 4p": 1, "Te 5s": 1, "the rest": 2}, "shares_of_the_lowest_empty_state_percent": {"Ge 4p": 81, "Te 5s": 7, "Te 5p": 7, "Ge 4s": 1, "the rest": 4}}, "ground_state": {"method": "r²SCAN+rVV10", "program": "our DFT code", "energy_above_hull_meV_per_atom": 24, "magnetic_order": "none"}, "notes_on_the_results": {"notes": ["Part of Ge 4p lies far down, among the s bands, which pull its lower mark down to −10.6 eV, and can pull its centre too, which comes out at −3.88 eV, so neither is given as a value.", "The remaining notes are on the crystal's structure and ground state.", "The crystal lies 24 meV per atom above another structure of this formula, one from Alexandria in space group R-3m, whose strongest bonds, judged by their lengths, form layers."]}, "run_times": {"this_property": ["Our DFT code, r²SCAN+rVV10 single point with density of states (2 atoms, 9×9×9 k-mesh, 16×16×16 k-mesh for the density of states): 13 s on 4 vCPUs (AMD EPYC)."]}}